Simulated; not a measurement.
{"formula": "C7H14Cl2O3", "space_group": "Pmn2_1", "property": "electric field gradients and quadrupole couplings", "method": {"name": "r²SCAN+rVV10", "program": "dft", "known_error": "In our tests on 74 crystals, 83 quadrupole couplings of various elements lay typically 10% from the measured ones, and within 25% four times in five, though small ones can be far off."}, "notes": ["The gradients are for atoms at rest. Vzz is the tensor's principal value of largest size. A coupling is the size of eQVzz/h, for the isotope's tabulated quadrupole moment Q (Stone, IAEA, INDC(NDS)-0833, 2021). A site's number counts its element's sites in the structure's order.", "Our tests had no ²H. Where water or a CH₃, NH₃ or NH₄ group turns, a measured coupling is an average, and can be far smaller.", "The remaining notes are on the crystal's structure and ground state.", "In a crystal of molecules, the gap in r²SCAN+rVV10 was typically 35 to 45% narrower than by G₀W₀ in our tests."], "caution": "Some of these results are doubtful; see the notes after them.", "values": {"sites": {"C1": {"Vzz_1e21_V_per_m2": -5.11, "asymmetry": 0.74}, "C2": {"Vzz_1e21_V_per_m2": -3.8, "asymmetry": 0.74}, "C3": {"Vzz_1e21_V_per_m2": 0.61, "asymmetry": 0.05}, "C4": {"Vzz_1e21_V_per_m2": -4.06, "asymmetry": 0.74}, "C5": {"Vzz_1e21_V_per_m2": 0.82, "asymmetry": 0.31}, "H1": {"Vzz_1e21_V_per_m2": 2.77, "asymmetry": 0.05, "isotope": "2H", "quadrupole_coupling_size_MHz": 0.191, "highest_NQR_line_MHz": 0.146}, "H2": {"Vzz_1e21_V_per_m2": 2.53, "asymmetry": 0.06, "isotope": "2H", "quadrupole_coupling_size_MHz": 0.175, "highest_NQR_line_MHz": 0.134}, "H3": {"Vzz_1e21_V_per_m2": 2.44, "asymmetry": 0.0, "isotope": "2H", "quadrupole_coupling_size_MHz": 0.168, "highest_NQR_line_MHz": 0.126}, "H4": {"Vzz_1e21_V_per_m2": 2.83, "asymmetry": 0.03, "isotope": "2H", "quadrupole_coupling_size_MHz": 0.195, "highest_NQR_line_MHz": 0.148}, "H5": {"Vzz_1e21_V_per_m2": 2.79, "asymmetry": 0.04, "isotope": "2H", "quadrupole_coupling_size_MHz": 0.193, "highest_NQR_line_MHz": 0.146}, "H6": {"Vzz_1e21_V_per_m2": 2.46, "asymmetry": 0.01, "isotope": "2H", "quadrupole_coupling_size_MHz": 0.17, "highest_NQR_line_MHz": 0.128}, "H7": {"Vzz_1e21_V_per_m2": 2.8, "asymmetry": 0.03, "isotope": "2H", "quadrupole_coupling_size_MHz": 0.194, "highest_NQR_line_MHz": 0.147}, "H8": {"Vzz_1e21_V_per_m2": 2.84, "asymmetry": 0.04, "isotope": "2H", "quadrupole_coupling_size_MHz": 0.196, "highest_NQR_line_MHz": 0.149}, "H9": {"Vzz_1e21_V_per_m2": 2.77, "asymmetry": 0.03, "isotope": "2H", "quadrupole_coupling_size_MHz": 0.191, "highest_NQR_line_MHz": 0.145}, "O1": {"Vzz_1e21_V_per_m2": -17.0, "asymmetry": 0.86, "isotope": "17O", "quadrupole_coupling_size_MHz": 10.5, "highest_NQR_line_MHz": 2.86}, "O2": {"Vzz_1e21_V_per_m2": -17.1, "asymmetry": 0.87, "isotope": "17O", "quadrupole_coupling_size_MHz": 10.6, "highest_NQR_line_MHz": 2.87}, "Cl": {"Vzz_1e21_V_per_m2": 35.8, "asymmetry": 0.08, "Vzz_axis": "towards a neighbouring C", "isotope": "35Cl", "quadrupole_coupling_size_MHz": 70.7, "highest_NQR_line_MHz": 35.4}}}, "structure": {"cell": {"a": 11.342, "b": 10.384, "c": 4.221}, "sites": [["C", "2a", 0, 0.0418, 0], ["C", "2a", 0, 0.5835, 0.378], ["C", "2a", 0, 0.7205, 0.2648], ["C", "4b", 0.1027, 0.3914, 0.3833], ["C", "4b", 0.2103, 0.3224, 0.2674], ["H", "2a", 0, -0.0246, 0.1976], ["H", "2a", 0, 0.1417, 0.076], ["H", "2a", 0, 0.5775, 0.639], ["H", "2a", 0, 0.7247, 0.0065], ["H", "4b", 0.0784, 0.7696, 0.3536], ["H", "4b", 0.0989, 0.3962, 0.6439], ["H", "4b", 0.2115, 0.2246, 0.3615], ["H", "4b", 0.2112, 0.3186, 0.0093], ["H", "4b", 0.2115, 0.6265, 0.8496], ["O", "2a", 0, 0.3262, 0.2759], ["O", "4b", 0.102, 0.5194, 0.2656], ["Cl", "4b", 0.1301, 0.0138, 0.7748]], "relaxed_in": "r²SCAN+rVV10", "starting_structure": "a measured one from the Crystallography Open Database"}, "ground_state": {"method": "r²SCAN+rVV10", "program": "dft", "energy_above_hull_meV_per_atom": 187, "magnetic_order": "none"}, "notes_on_the_results": {"notes": ["Among the atoms of Cl, Vzz lies along 4 different directions.", "By Löwdin's projections, Cl's p orbital along the axis of Vzz holds 1.27 electrons, and the two across it 1.95 each on average. These counts move charge from anions to cations, so they compare only between sites with like neighbours, and to about 0.03 electron. In our tests such counts followed large changes of a gradient, but not always those of about 10%.", "Where the asymmetry is near 1, Vzz's sign and axis say little.", "The remaining notes are on the crystal's structure and ground state.", "Its volume ends 8% smaller than in the measured structure from which it began. The calculation leaves out thermal and zero-point expansion."]}, "run_times": {"this_property": ["r²SCAN+rVV10 single point with electric field gradients (52 atoms, 84 k-points): 18 s on 16 vCPUs (AMD EPYC).", "r²SCAN+rVV10 single point (52 atoms, 84 k-points): 25 s on 16 vCPUs (AMD EPYC).", "Together these used 11 vCPU-minutes."]}}